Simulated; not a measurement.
{"formula": "Tl2Bi2SnO6", "space_group": "P-3", "property": "one free layer's structure and bands, and the energy to peel it off the crystal", "method": {"name": "r²SCAN+rVV10, with HSE06 for the gap that is marked so", "program": "dft", "known_error": "In our tests its exfoliation energies lay within the wide scatter of measurements for three crystals and 35% under the one measurement for a fourth, the gaps of 11 monolayers were on average a fifth narrower than tunnelling spectra give on a substrate (which itself narrows them), and the ionisation energies of three dichalcogenides were within 0.15 eV of the usual values on a substrate, so that with the narrow gaps their affinities came out 0.4 to 0.6 eV too large, while wide-gap BN's ionisation energy was 1.5 eV too small. Those tests were all without HSE06."}, "notes": ["The layer's other figures leave out spin–orbit coupling.", "The layer was relaxed with about 14 Å of vacuum between its images, keeping its symmetry, and wasn't tested for distortions or unstable vibrations. Its cell is converged to about 0.3% by its stress, with any steps made between relaxations in fixed cells.", "The space group and the ground state are the bulk crystal's, as are the sizes of the errors in the later notes, though their warnings about the method hold for the layer too.", "The remaining notes are on the crystal's structure and ground state.", "The gap in r²SCAN+rVV10 is typically 20 to 30% too narrow, by our tests.", "With spin–orbit coupling a gap in r²SCAN+rVV10 is usually too narrow, so it needn't be nearer the real one than the gap without."], "caution": "Some of these results are doubtful; see the notes after them.", "values": {"exfoliation_energy_meV_per_Å2": 20.4, "exfoliation_energy_meV_per_atom": 54, "layer_band_gap_eV": 3.43, "layer_gap_is_direct": false, "layer_least_direct_gap_eV": 3.61, "layer_valence_top_at": "Γ", "layer_conduction_bottom_at": "M", "layer_band_gap_hse06_eV": 4.04, "layer_band_gap_with_spin_orbit_eV": 3.26, "layer_ionisation_energy_eV": 5.4, "layer_electron_affinity_eV": 1.97, "layer_magnetic_order": "none", "layer_thickness_between_outermost_nuclei_Å": 5.74, "layer_strain_when_freed_percent": 0.0, "layer_spacing_in_the_crystal_Å": 7.13, "shortest_contact_between_layers_Å": 3.65}, "structure": {"free_layer": {"layer_group_in_its_standard_setting": "p-3", "cell": {"a": 5.812, "b": 5.812, "gamma": 120.0}, "columns": ["element", "x", "y", "height_Å"], "atoms": [["Tl", 0.3333, 0.6667, -2.869], ["Tl", 0.6667, 0.3333, 2.869], ["Bi", 0.6667, 0.3333, -0.53], ["Bi", 0.3333, 0.6667, 0.53], ["Sn", 0.0, 0.0, 0.0], ["O", 0.0993, 0.3517, -1.008], ["O", 0.2523, 0.9007, -1.008], ["O", 0.6483, 0.7477, -1.008], ["O", 0.3517, 0.2523, 1.008], ["O", 0.7477, 0.0993, 1.008], ["O", 0.9007, 0.6483, 1.008]], "relaxed_in": "r²SCAN+rVV10"}, "bulk_crystal": {"cell": {"a": 5.812, "c": 7.132}, "sites": [["Tl", "2d", "1/3", "2/3", 0.3993], ["Bi", "2d", "1/3", "2/3", 0.924], ["Sn", "1a", 0, 0, 0], ["O", "6g", 0.0973, 0.3507, 0.1422]], "relaxed_in": "r²SCAN+rVV10", "starting_structure": "a calculated one, made by putting other elements into a structure from the Materials Project or the Crystallography Open Database and relaxing it with the learned potential PET-OMat"}}, "ground_state": {"method": "r²SCAN+rVV10", "program": "dft", "energy_above_hull_meV_per_atom": 73, "magnetic_order": "none"}, "notes_on_the_results": {"notes": ["Where the edges lie is less sure than the gap, since other valleys may come close.", "In HSE06, by the DFT code, at the same positions and without spin–orbit coupling, the layer's gap is 4.04 eV, indirect by 0.21 eV. The crystal's gap in HSE06 is 2.27 eV.", "In the DFT code's r²SCAN+rVV10, the layer's gap is 3.26 eV with spin–orbit coupling and 3.43 eV without.", "The shortest contact between the crystal's layers is Tl–Tl, which may be partly a chemical bond, unlike those in the van der Waals crystals of our tests."]}, "run_times": {"this_property": ["r²SCAN+rVV10 single point, 7 runs (11 atoms): from 6 s (4×4×4 k-mesh) to 17 s (16 k-points, cell with vacuum) on 4 vCPUs (Intel Xeon), summing to 71 s.", "r²SCAN+rVV10 relaxation in a fixed cell, 2 runs (11 atoms, 16 k-points, cell with vacuum): 10 s (5 steps) and 26 s (6 steps) on 4 vCPUs.", "r²SCAN+rVV10 single point with band energies, 2 runs (11 atoms, 16 k-points, bands at 20 k-points, cell with vacuum): 5 s each on 16 vCPUs (AMD EPYC).", "r²SCAN+rVV10 single point with band energies, 2 runs (11 atoms, 16 k-points, bands at 10 k-points, cell with vacuum): 19 to 22 s each on 4 vCPUs (Intel Xeon).", "HSE06 single point with band energies, 2 runs (11 atoms): 9 s (16 k-points, bands at 1 k-point, cell with vacuum) and 25 s (4×4×4 k-mesh, bands at 2 k-points) on 16 vCPUs (AMD EPYC).", "r²SCAN+rVV10+SOC single point with band energies, 2 runs (11 atoms, 16 k-points, cell with vacuum): 6 s (bands at 10 k-points) and 9 s (with a search for the band edges over many further k-points) on 16 vCPUs (AMD EPYC).", "Together these used 26 vCPU-minutes."]}}